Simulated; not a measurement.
{"material": "I-43d Cu₁₅Si₄(100) on Fm-3m TiC(100)", "family": "joints between two conductors", "design": {"substrate": "TiC", "film": "Cu15Si4", "fit": 1}, "method": "One abrupt interface between two stoichiometric slabs in vacuum, at 0 K, with the film strained to the substrate. Indices are on the axes of each space group's standard setting. Each crystal was relaxed beforehand in r²SCAN+rVV10 in VASP. The learned potential PET-MAD ranked its faces and endings, and with D3 chose the arrangement, and but for magnetic metals and some other magnets set the film's thinning and inner displacements and each slab's far face, which DFT holds as they are. r²SCAN+rVV10 in our DFT code (PAW, 480 eV, dipole correction) relaxed up to 6 Å on each side of the interface, and the same atoms of each slab alone, for up to three pairs of endings. The values are those of the pair with the highest work of separation less the cost of its two cuts, which is the potential's less what the bare slabs gain in DFT.", "check_against_measurements": {"summary": "The works were compared with published values for 30 pairs. The 6 pairs of solid elements, whose values rest on estimated surface energies, were 0.27 J/m² off (root mean square), but the 24 of a metal on a carbide, nitride or boride, mostly measured as liquid drops and then raised by 28% (the median by which the solid metals' calculated surface energies exceed their liquids' measured surface tensions), were 1.3 J/m² too high on average, and their differences hardly beat predicting none (1.15 against 1.26 J/m²). The work functions of 41 faces, nearly all of elements, were 0.31 eV off, and 0.11 eV too low on average. Works between other compounds, and the distance, are unchecked. About a fifth of the library was added after this comparison: most of its magnets, ordered alloys and semimetals, every crystal of over 24 atoms, and those with Pr, Nd or a noble gas.", "properties": {"work of separation": {"bar": "missed, with an error in a change of 1.18 J/m², against a bar of 0.45 and 1.44 for predicting no change", "least_change_taken_as_resolved": "1.45 J/m²"}, "contact potential": {"bar": "missed, with an error in a change of 0.41 eV, against a bar of 0.30 and 0.82 for predicting no change", "least_change_taken_as_resolved": "0.45 eV"}}}, "warnings": ["Only those faces of Cu₁₅Si₄ that have small cells were tried, so it may have one of lower energy.", "Nothing tests how far the two crystals would react in time, or whether this interface could be grown. Other faces, endings or oxygen contents can give very different values."], "caution": "Some of these results are doubtful; see the notes after them.", "substrate": {"formula": "TiC", "space_group": "Fm-3m", "lattice_lengths_A": [4.326, 4.326, 4.326], "face": "(100)", "cells_in_the_ending": 1, "outer_planes_before_relaxing": "TiC, TiC at 2.2 Å", "on_the_relaxed_bare_face": "each element's outermost atom lies at a depth of 0.0 Å for C and 0.1 Å for Ti", "bare_work_function_eV": 4.64}, "film": {"formula": "Cu15Si4", "space_group": "I-43d", "lattice_lengths_A": [9.591, 9.591, 9.591], "face": "(100)", "cells_in_the_ending": 1, "outer_planes_before_relaxing": "Cu₂Si₂, Cu₄ at 0.6 Å, Cu₃ at 0.9 Å, Cu₂ at 1.2 Å", "on_the_relaxed_bare_face": "each element's outermost atom lies at a depth of 0.0 Å for Si and 0.1 Å for Cu", "note": "The lattice lengths are the unstrained crystal's, and the bare levels the strained film's.", "bare_work_function_eV": 4.72}, "fit": "1 cell of Cu₁₅Si₄(100) on 10 of TiC(100), with [001] along [01-2], in 93.6 Å² and 215 atoms; the film is strained by +0.9% and +0.9% in the plane and −0.9% along its normal", "values": {"work_of_separation_J_per_m2": 2.53, "shortest_distance_across_A": 1.87, "contact_potential_eV": 0.08}, "standard_errors": {"work_of_separation_J_per_m2": 0.04, "contact_potential_eV": 0.01}, "definitions": {"work_of_separation_J_per_m2": "The energy to part the interface into two relaxed slabs, with the film still strained.", "shortest_distance_across_A": "The shortest distance between an atom of the substrate and one of the film.", "contact_potential_eV": "The film's work function less the substrate's, on the bare faces that join.", "standard_errors": "Rough allowances for tied endings, a field in a slab, charge in r²SCAN's bands or a semimetal's gap on the k-mesh. They aren't statistical, and leave out the method's own error."}, "search": ["the learned potential PET-MAD, with D3's dispersion, relaxed 48 placings of 3 pairs of endings, and has a work of separation of 3.03 J/m² for this one", "TiC ends, before relaxing and in one cell of its face, in TiC, TiC at 2.2 Å", "Cu₁₅Si₄ ends, before relaxing and in one cell of its face, in Cu₂Si₂, Cu₄ at 0.6 Å, Cu₃ at 0.9 Å, Cu₂ at 1.2 Å"], "other_endings": ["in the same DFT with Cu₁₅Si₄ ending in Cu, Cu₂Si₂ at 0.4 Å, Cu₄ at 1.0 Å, Cu₃ at 1.3 Å (the cut goes through a plane of Cu₂, and leaves it partly filled, with Cu), which ranks 0.08 J/m² behind: contact potential +0.06 eV and work of separation 2.44 J/m², with a bare work function of 4.70 eV for Cu₁₅Si₄ and Si–C nearest across (its joined cell's furthest atom, of Cu, moved 1.03 Å)", "in the same DFT with Cu₁₅Si₄ ending in Cu₂, Cu₂Si₂ at 0.4 Å, Cu₄ at 1.0 Å, Cu₃ at 1.3 Å, which ranks 0.16 J/m² behind: contact potential +0.05 eV and work of separation 2.37 J/m², with a bare work function of 4.69 eV for Cu₁₅Si₄ and Si–C nearest across (its joined cell's furthest atom, of Cu, moved 0.98 Å)", "another pair of endings ties with the first, in this ranking or in the potential's alone, so its values could have come first"], "bonding": "shortest distance across 1.87 Å (Si–C, the film's atom first); contacts within 1.17 times their covalent radii and 0.7 Å of both atoms' shortest: Si–C 2.1 per nm² at 1.87–1.91 Å, Cu–C 8.5 per nm² at 1.91–2.21 Å, Si–Ti 2.1 per nm² at 2.57–3.15 Å, Cu–Ti 8.5 per nm² at 2.58–3.39 Å", "structure": {"cell_A": [[3.059, 9.177, 0.0], [-9.177, 3.059, 0.0], [0.0, 0.0, 38.4]], "symbols": "Ti C Ti C Ti C Ti C Ti C Ti C Ti C Ti C Ti C Ti C Ti C Ti C Ti C Ti C Ti C Ti C Ti C Ti C Ti C Ti C Ti C Ti C Ti C Ti C Ti C Ti C Ti C Ti C Ti C Ti C Ti C Ti C Ti C Ti C Ti C Ti C Ti C Ti C Ti C Ti C Ti C Ti C Ti C Ti C Ti C Ti C Ti C Ti C Ti C Ti C Ti C Ti C Ti C Ti C Ti C Ti C Ti C Ti C Ti C Ti C Cu Cu Cu Cu Si Si Cu Cu Cu Cu Cu Cu Cu Cu Cu Si Si Cu Cu Cu Cu Cu Cu Si Si Cu Cu Cu Cu Cu Cu Cu Cu Cu Si Si Cu Cu Cu Cu Cu Cu Si Si Cu Cu Cu Cu Cu Cu Cu Cu Cu Si Si Cu Cu Cu Cu Cu Cu Si Si Cu Cu Cu Cu Cu Cu Cu Cu Cu Si Si Cu Cu Cu Cu Cu Cu Si Si Cu Cu Cu Cu Cu Cu Cu Cu Cu Si Si Cu Cu", "substrate_atoms": 120, "positions_from_the_learned_potential_A": [[-4.59, 4.59, 7.56], [-6.12, 3.06, 7.46], [-6.12, 3.06, 9.65], [-4.59, 4.59, 9.63], [-4.59, 4.59, 11.79], [-6.12, 3.06, 11.78], [-6.11, 3.06, 13.94], [-4.59, 4.59, 13.95], [-4.59, 4.6, 16.08], [-6.11, 3.05, 16.1], [-6.1, 3.08, 18.12], [-4.6, 4.61, 18.28], [-4.59, 7.65, 7.56], [-6.12, 6.12, 7.46], [-6.12, 6.12, 9.65], [-4.59, 7.65, 9.63], [-4.59, 7.65, 11.79], [-6.12, 6.12, 11.78], [-6.11, 6.12, 13.94], [-4.59, 7.65, 13.96], [-4.6, 7.67, 16.09], [-6.11, 6.13, 16.1], [-6.15, 6.17, 18.16], [-4.6, 7.67, 18.29], [-4.59, 10.71, 7.56], [-6.12, 9.18, 7.46], [-6.12, 9.18, 9.65], [-4.59, 10.71, 9.63], [-4.59, 10.71, 11.79], [-6.12, 9.18, 11.78], [-6.12, 9.18, 13.95], [-4.59, 10.7, 13.97], [-4.59, 10.71, 16.09], [-6.11, 9.19, 16.16], [-6.12, 9.18, 18.25], [-4.55, 10.72, 18.41], [-1.53, 4.59, 7.56], [-3.06, 3.06, 7.46], [-3.06, 3.06, 9.65], [-1.53, 4.59, 9.63], [-1.53, 4.59, 11.79], [-3.06, 3.06, 11.78], [-3.06, 3.06, 13.94], [-1.53, 4.59, 13.96], [-1.54, 4.57, 16.1], [-3.06, 3.05, 16.13], [-3.07, 3.02, 18.19], [-1.55, 4.54, 18.31], [-1.53, 7.65, 7.56], [-3.06, 6.12, 7.46], [-3.06, 6.12, 9.65], [-1.53, 7.65, 9.63], [-1.53, 7.65, 11.79], [-3.06, 6.12, 11.78], [-3.06, 6.12, 13.94], [-1.53, 7.64, 13.96], [-1.53, 7.66, 16.1], [-3.06, 6.12, 16.13], [-3.07, 6.16, 18.16], [-1.55, 7.66, 18.33], [-4.59, 1.53, 7.56], [-3.06, 9.18, 7.46], [-3.06, 9.18, 9.65], [-1.53, 10.71, 9.63], [-4.59, 1.53, 11.79], [-3.06, 9.18, 11.78], [-3.06, 9.18, 13.95], [-1.53, 10.7, 13.95], [-1.52, 10.7, 16.09], [-3.06, 9.18, 16.13], [-3.09, 9.22, 18.19], [-4.58, 1.53, 18.27], [-7.65, 4.59, 7.56], [3.06, 9.18, 7.46], [-0.0, 0.0, 9.65], [-7.65, 4.59, 9.63], [-7.65, 4.59, 11.79], [3.06, 9.18, 11.78], [3.06, 9.17, 13.94], [-7.65, 4.58, 13.94], [-7.65, 4.58, 16.06], [-6.11, 12.21, 16.13], [-9.14, 3.05, 18.25], [-7.63, 4.59, 18.16], [1.53, 4.59, 7.56], [-0.0, 3.06, 7.46], [-0.0, 3.06, 9.65], [1.53, 4.59, 9.63], [1.53, 4.59, 11.79], [-0.0, 3.06, 11.78], [-0.0, 3.06, 13.93], [1.53, 4.59, 13.95], [1.53, 4.6, 16.08], [-0.01, 3.05, 16.08], [0.03, 2.99, 18.1], [1.52, 4.59, 18.22], [1.53, 7.65, 7.56], [-0.0, 6.12, 7.46], [-0.0, 6.12, 9.65], [1.53, 7.65, 9.63], [1.53, 7.65, 11.79], [-0.0, 6.12, 11.78], [-0.0, 6.12, 13.94], [1.53, 7.64, 13.97], [1.54, 7.65, 16.11], [-0.01, 6.12, 16.14], [-0.01, 6.11, 18.18], [1.53, 7.64, 18.36], [-1.53, 1.53, 7.56], [-0.0, 9.18, 7.46], [-0.0, 9.18, 9.65], [-1.53, 1.53, 9.63], [-1.53, 1.53, 11.79], [-0.0, 9.18, 11.78], [0.0, 9.17, 13.95], [-1.53, 1.52, 13.95], [-1.53, 1.5, 16.09], [0.0, 9.16, 16.13], [0.01, 9.14, 18.21], [-1.53, 1.49, 18.25], [-0.47, 4.7, 30.94], [-6.29, 4.17, 30.94], [0.03, 2.28, 30.79], [-6.79, 6.6, 30.79], [-8.36, 3.04, 30.75], [1.6, 5.84, 30.74], [1.71, 8.25, 30.39], [-5.4, 9.8, 30.4], [-3.9, 7.56, 30.05], [-2.86, 1.32, 30.05], [-1.85, 9.02, 30.05], [-0.44, 6.94, 29.99], [-3.25, 11.11, 29.99], [-4.18, 3.33, 29.78], [-2.57, 5.55, 29.77], [-5.1, 5.53, 29.4], [-1.65, 3.34, 29.4], [0.86, 4.17, 29.04], [-7.62, 4.71, 29.04], [-6.0, 7.95, 28.85], [-0.76, 0.92, 28.85], [1.56, 6.71, 28.44], [-5.26, 11.34, 28.44], [-3.85, 9.29, 28.48], [0.15, 8.77, 28.48], [-1.76, 10.48, 28.1], [-1.94, 7.57, 28.1], [-5.79, 3.63, 27.81], [-0.97, 5.24, 27.81], [-3.38, 4.44, 27.73], [-4.22, 6.86, 27.55], [-2.54, 2.02, 27.55], [-0.24, 2.93, 27.33], [-6.51, 5.94, 27.33], [-8.21, 3.96, 26.86], [1.45, 4.92, 26.86], [-5.63, 9.44, 26.85], [1.93, 8.62, 26.85], [-3.71, 10.95, 26.51], [0.01, 7.11, 26.51], [-3.12, 8.58, 26.17], [-0.57, 9.48, 26.17], [-2.35, 6.18, 26.09], [-4.41, 2.7, 26.09], [-4.53, 5.22, 25.69], [-2.23, 3.66, 25.69], [-0.93, 1.47, 25.45], [-5.83, 7.41, 25.45], [-7.97, 5.97, 25.34], [-6.52, 3.83, 25.22], [-0.23, 5.05, 25.22], [2.02, 6.41, 24.95], [-5.65, 11.66, 24.97], [0.99, 8.63, 24.53], [-4.66, 9.5, 24.57], [-2.4, 10.32, 24.5], [-1.36, 7.94, 24.51], [-3.07, 1.7, 24.12], [-3.67, 7.23, 24.24], [-4.45, 3.67, 23.81], [-2.37, 5.18, 23.86], [-0.86, 3.11, 23.77], [-6.0, 5.7, 23.8], [1.33, 4.21, 23.34], [-8.04, 4.46, 23.35], [0.3, 6.7, 23.28], [-4.15, 11.25, 22.95], [2.56, 7.71, 22.85], [-1.26, 0.93, 22.75], [-5.49, 8.05, 22.89], [-3.21, 9.06, 22.24], [-0.38, 8.99, 22.13], [-1.95, 7.07, 22.43], [-4.83, 1.81, 22.35], [-3.26, 3.39, 21.44], [-4.22, 5.8, 22.32], [-0.76, 4.78, 22.13], [-5.92, 3.9, 21.86], [0.14, 2.6, 21.49], [-6.47, 6.34, 21.43], [-8.72, 3.18, 21.31], [1.83, 5.78, 21.67], [1.76, 7.99, 20.34], [-5.34, 9.67, 20.98], [-4.46, 7.46, 20.27], [-1.69, 1.42, 20.23], [-1.94, 8.08, 20.24], [-0.14, 6.66, 20.81], [-3.7, 11.19, 20.37], [-1.27, 10.53, 20.19], [-2.54, 5.7, 20.69], [-4.77, 4.95, 20.1], [-1.34, 3.87, 20.07], [1.04, 4.41, 20.08], [-7.4, 4.57, 20.04]], "relaxed_positions_A": [[-4.59, 4.59, 7.56], [-6.12, 3.06, 7.46], [-6.12, 3.06, 9.65], [-4.59, 4.59, 9.63], [-4.59, 4.59, 11.79], [-6.12, 3.06, 11.78], [-6.11, 3.06, 13.93], [-4.59, 4.59, 13.96], [-4.58, 4.6, 16.08], [-6.11, 3.06, 16.11], [-6.09, 3.08, 18.14], [-4.59, 4.6, 18.32], [-4.59, 7.65, 7.56], [-6.12, 6.12, 7.46], [-6.12, 6.12, 9.65], [-4.59, 7.65, 9.63], [-4.59, 7.65, 11.79], [-6.12, 6.12, 11.78], [-6.12, 6.12, 13.93], [-4.59, 7.65, 13.96], [-4.59, 7.67, 16.08], [-6.11, 6.13, 16.1], [-6.15, 6.17, 18.15], [-4.61, 7.68, 18.31], [-4.59, 10.71, 7.56], [-6.12, 9.18, 7.46], [-6.12, 9.18, 9.65], [-4.59, 10.71, 9.63], [-4.59, 10.71, 11.79], [-6.12, 9.18, 11.78], [-6.12, 9.18, 13.94], [-4.59, 10.71, 13.96], [-4.59, 10.71, 16.07], [-6.11, 9.19, 16.15], [-6.12, 9.18, 18.24], [-4.54, 10.72, 18.41], [-1.53, 4.59, 7.56], [-3.06, 3.06, 7.46], [-3.06, 3.06, 9.65], [-1.53, 4.59, 9.63], [-1.53, 4.59, 11.79], [-3.06, 3.06, 11.78], [-3.06, 3.06, 13.94], [-1.53, 4.59, 13.96], [-1.53, 4.58, 16.09], [-3.06, 3.06, 16.13], [-3.06, 3.01, 18.19], [-1.54, 4.55, 18.32], [-1.53, 7.65, 7.56], [-3.06, 6.12, 7.46], [-3.06, 6.12, 9.65], [-1.53, 7.65, 9.63], [-1.53, 7.65, 11.79], [-3.06, 6.12, 11.78], [-3.06, 6.12, 13.94], [-1.53, 7.65, 13.96], [-1.53, 7.66, 16.1], [-3.06, 6.12, 16.14], [-3.07, 6.16, 18.19], [-1.54, 7.65, 18.32], [-4.59, 1.53, 7.56], [-3.06, 9.18, 7.46], [-3.06, 9.18, 9.65], [-1.53, 10.71, 9.63], [-4.59, 1.53, 11.79], [-3.06, 9.18, 11.78], [-3.06, 9.18, 13.94], [-1.53, 10.71, 13.96], [-1.53, 10.7, 16.08], [-3.06, 9.19, 16.13], [-3.09, 9.22, 18.21], [-4.57, 1.53, 18.28], [-7.65, 4.59, 7.56], [3.06, 9.18, 7.46], [-0.0, 0.0, 9.65], [-7.65, 4.59, 9.63], [-7.65, 4.59, 11.79], [3.06, 9.18, 11.78], [3.06, 9.17, 13.94], [-7.65, 4.59, 13.94], [-7.64, 4.58, 16.06], [-6.11, 12.22, 16.13], [-9.15, 3.05, 18.25], [-7.64, 4.59, 18.17], [1.53, 4.59, 7.56], [-0.0, 3.06, 7.46], [-0.0, 3.06, 9.65], [1.53, 4.59, 9.63], [1.53, 4.59, 11.79], [-0.0, 3.06, 11.78], [-0.0, 3.06, 13.93], [1.53, 4.59, 13.95], [1.53, 4.6, 16.07], [-0.01, 3.05, 16.08], [0.02, 2.99, 18.1], [1.53, 4.6, 18.23], [1.53, 7.65, 7.56], [-0.0, 6.12, 7.46], [-0.0, 6.12, 9.65], [1.53, 7.65, 9.63], [1.53, 7.65, 11.79], [-0.0, 6.12, 11.78], [-0.0, 6.12, 13.94], [1.53, 7.65, 13.97], [1.54, 7.65, 16.1], [-0.0, 6.12, 16.14], [0.0, 6.11, 18.2], [1.54, 7.65, 18.36], [-1.53, 1.53, 7.56], [-0.0, 9.18, 7.46], [-0.0, 9.18, 9.65], [-1.53, 1.53, 9.63], [-1.53, 1.53, 11.79], [-0.0, 9.18, 11.78], [-0.0, 9.17, 13.94], [-1.53, 1.52, 13.96], [-1.53, 1.5, 16.08], [0.0, 9.16, 16.14], [0.01, 9.14, 18.22], [-1.52, 1.49, 18.27], [-0.49, 4.7, 31.03], [-6.3, 4.17, 31.03], [0.02, 2.28, 30.88], [-6.8, 6.6, 30.87], [-8.37, 3.04, 30.83], [1.59, 5.84, 30.83], [1.7, 8.25, 30.48], [-5.42, 9.8, 30.48], [-3.91, 7.56, 30.14], [-2.88, 1.32, 30.14], [-1.86, 9.02, 30.14], [-0.46, 6.94, 30.07], [-3.27, 11.11, 30.07], [-4.2, 3.33, 29.86], [-2.59, 5.55, 29.86], [-5.12, 5.53, 29.49], [-1.67, 3.35, 29.49], [0.84, 4.17, 29.13], [-7.63, 4.71, 29.13], [-6.02, 7.95, 28.94], [-0.77, 0.92, 28.94], [1.54, 6.71, 28.52], [-5.27, 11.34, 28.53], [-3.86, 9.29, 28.56], [0.14, 8.77, 28.57], [-1.77, 10.48, 28.19], [-1.96, 7.57, 28.19], [-5.8, 3.63, 27.9], [-0.98, 5.24, 27.9], [-3.39, 4.44, 27.81], [-4.23, 6.86, 27.63], [-2.55, 2.02, 27.63], [-0.26, 2.93, 27.42], [-6.53, 5.94, 27.42], [-8.22, 3.96, 26.95], [1.44, 4.92, 26.95], [-5.64, 9.44, 26.94], [1.91, 8.62, 26.94], [-3.72, 10.95, 26.6], [-0.0, 7.11, 26.6], [-3.14, 8.58, 26.26], [-0.58, 9.48, 26.26], [-2.36, 6.18, 26.17], [-4.42, 2.7, 26.17], [-4.54, 5.22, 25.77], [-2.25, 3.66, 25.77], [-0.94, 1.47, 25.54], [-5.84, 7.41, 25.54], [-7.98, 5.97, 25.42], [-6.54, 3.83, 25.3], [-0.25, 5.05, 25.3], [2.0, 6.41, 25.03], [-5.67, 11.67, 25.02], [0.97, 8.62, 24.59], [-4.68, 9.5, 24.64], [-2.41, 10.31, 24.57], [-1.35, 7.92, 24.6], [-3.07, 1.69, 24.2], [-3.68, 7.24, 24.31], [-4.48, 3.65, 23.88], [-2.39, 5.18, 23.92], [-0.86, 3.11, 23.84], [-6.01, 5.7, 23.88], [1.32, 4.25, 23.43], [-8.04, 4.46, 23.41], [0.3, 6.68, 23.33], [-4.17, 11.23, 23.0], [2.53, 7.7, 22.89], [-1.25, 0.93, 22.82], [-5.48, 8.07, 22.94], [-3.2, 9.07, 22.15], [-0.34, 9.0, 22.09], [-1.94, 7.09, 22.48], [-4.84, 1.8, 22.4], [-3.28, 3.39, 21.47], [-4.25, 5.78, 22.4], [-0.78, 4.76, 22.2], [-5.94, 3.89, 21.9], [0.11, 2.59, 21.55], [-6.49, 6.34, 21.52], [-8.72, 3.19, 21.37], [1.83, 5.75, 21.69], [1.74, 7.99, 20.37], [-5.35, 9.7, 21.03], [-4.45, 7.47, 20.31], [-1.73, 1.42, 20.27], [-1.9, 8.04, 20.24], [-0.15, 6.61, 20.87], [-3.72, 11.21, 20.4], [-1.29, 10.55, 20.21], [-2.58, 5.68, 20.78], [-4.8, 4.96, 20.14], [-1.33, 3.9, 20.1], [1.05, 4.35, 20.1], [-7.4, 4.61, 20.07]], "largest_force_eV_per_A": 0.024}, "notes_on_the_results": {"warnings": ["The joined cell has rearranged, moving an atom of Cu in Cu₁₅Si₄ by 1.9 Å, and another search could end elsewhere."]}, "run_times": ["structure search with the learned potential PET-MAD and D3 (215 atoms): 638 s on 16 vCPUs (AMD EPYC).", "r²SCAN+rVV10 relaxation of a slab in our DFT code, 7 runs (95 to 215 atoms): 139 to 714 s each on 16 vCPUs (AMD EPYC, Intel Xeon).", "r²SCAN+rVV10 single point of a slab in our DFT code, 3 runs (215 atoms): 421 to 562 s each on 60 vCPUs (Intel Xeon).", "r²SCAN+rVV10 single point of a slab in our DFT code, 4 runs (95 to 120 atoms): 219 to 253 s each on 16 vCPUs (Intel Xeon)."]}